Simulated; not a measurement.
{"formula": "AgSnO(AsO4)", "space_group": "C2/c", "property": "point defect", "of": {"defect": "N on O's site", "site": ["O", "8f", 0.1032, 0.2114, 0.6235]}, "method": {"name": "r²SCAN supercell at one k-point, searched from several starting structures in PBEsol, corrected for its size, and set against HSE06's band edges", "program": "VASP 6.6.1, with our DFT code for the band edges and the permittivity, our DFT code for the search for higher spins, and pydefect 0.10.1 for the correction", "known_error": "Twenty-four acceptors' levels were 0.26 eV from measured ones on average, and mostly too deep; formation energies were 0.5 eV off for Schottky and Frenkel pairs, nearly all in halides, and a like calculation of neutral oxygen vacancies was 0.8 eV off."}, "notes": ["The remaining notes are on the crystal's structure and ground state.", "r²SCAN puts Cu's and Ag's filled d levels too high, so such a compound's gap is typically 0.8 to 1.5 eV too narrow, and can close."], "caution": "Some of these results are doubtful; see the notes after them.", "values": {"host_band_gap_eV": 2.3, "stable_charges": null, "transition_levels": [{"charges": "+1/0", "above_valence_band_eV": null, "below_conduction_band_eV": null}, {"charges": "0/-1", "above_valence_band_eV": null, "below_conduction_band_eV": null}], "formation_energy_with_fermi_level_at_valence_band_top_eV": {"+1": null, "0": null, "-1": 5.28}, "formation_energy_with_fermi_level_in_mid_gap_eV": null, "growth_for_these_energies": {"chemical_potentials_from_elements_at_0_K_eV": {"N": -1.03, "O": -1.05}, "in_equilibrium_with": ["elemental Ag", "N₂ gas at 1000 K and 1 bar", "solid SnO₂ from the Materials Project", "solid SnAs₂O₇ (structure by analogy)", "solid Ag₃AsO₄ (structure by analogy)"]}, "unpaired_electrons": {"+1": null, "0": 1, "-1": 0}}, "structure": {"cell": {"a": 6.998, "b": 9.05, "c": 7.32, "beta": 114.95}, "sites": [["Ag", "4e", 0, 0.3321, 0.25], ["Sn", "4a", 0, 0, 0], ["As", "4e", 0, 0.6819, 0.25], ["O", "4e", 0, 0.0788, 0.25], ["O", "8f", 0.1032, 0.2114, 0.6235], ["O", "8f", 0.1838, 0.4315, 0.9159]], "relaxed_in": "r²SCAN", "starting_structure": "a calculated one from the Alexandria database"}, "ground_state": {"method": "r²SCAN", "program": "our DFT code", "energy_above_hull_meV_per_atom": 2, "magnetic_order": "none"}, "notes_on_the_results": {"notes": ["Charges from +1 to −1 were calculated, in a supercell of 80 atoms whose images lie 10.4 Å apart. There, at one mean-value k-point, away from Γ, VASP relaxed eleven defect structures with PBEsol, and then, with r²SCAN, the best at each charge that the defect held. A relaxation stops, often at its first step in the second functional, once it is predicted to gain under 4 meV more in the first or 8 meV in the second, and that gain is counted. One that runs out of steps may have up to 50 meV left. The size correction (after Kumagai and Oba) uses a static permittivity of 9.2 to 11.6 by axis. Of three sites it is on the one that is lowest at a charge of −1, by 0.04 and 0.86 eV in PBEsol. Its other charges were started only there, and on another site its levels may differ.", "Aligned by the mean electrostatic potential, HSE06's valence-band top lies 0.92 eV below r²SCAN's, and its conduction-band bottom 0.35 eV above r²SCAN's, whose gap is 1.02 eV with the supercell's settings. These values leave out spin–orbit coupling, which narrows the ground state's gap by 0.05 eV. Unless it is said below, a deep level stays put while those edges move, so its depth changes by that edge's shift.", "At a charge of −1, it has 1 As at 1.72 Å, 1 Sn at 2.07 Å and 1 Ag at 2.30 Å, where O had 1 As at 1.70 Å and 1 Sn at 2.11 Å. At a charge of 0, with one unpaired electron and 75% of the atoms' spin on one N and two Ag, it has 1 As at 1.78 Å, 1 Sn at 2.15 Å and 2 Ag at 2.26 to 2.28 Å, where O had 1 As at 1.70 Å and 1 Sn at 2.11 Å. At a charge of +1, it has 1 As at 1.79 Å, 1 Sn at 2.17 Å and 2 Ag at 2.21 to 2.25 Å, where O had 1 As at 1.70 Å and 1 Sn at 2.11 Å, and lies 0.3 Å off the site.", "By these energies the crystal can't form from O₂ at 1000 K and 1 bar (−1.10 eV for O), so, of the growths that its competing phases allow, the one that needs the least of that gas is taken, whether or not it is the best. These energies put the crystal 2 meV per atom above its competing phases of other formulas, which is within the functional's error, so it is taken as level with them, which narrows the chemical potentials' range or fixes them.", "Where a closed shell's last filled and first empty orbitals lay close in energy and were at least partly localised, our DFT code relaxed it in r²SCAN both without spin and as a triplet. For the charge of +1, where they lay 0.08 eV apart, the triplet lies 0.77 eV higher than the closed shell once the spread carriers have moved with the band edges (0.15 eV lower before). So the spin at +1 is unsure in r²SCAN. No state with opposed spins and no net moment was sought.", "The following capture's numbers are only for information, and aren't settled, since the energy of one of its two charges isn't. At a charge of −1 the defect can capture a hole from the valence-band top, which frees 1.54 eV. The energy that the atoms then give to phonons is uncertain, since before they move the captured carrier may lie partly in a band, so it isn't given, and nor is what follows from it. Any error in HSE06's gap passes into these energies. The hole is taken from its band's edge, though by this method it first traps itself in this crystal, by 0.68 eV, which would lower the zero-phonon line by as much.", "This method gives each carrier all of its band edge's move from r²SCAN to HSE06, or none of it, though a carrier may really take a part. Carriers that several atoms near the defect share are given none, which may leave the calculated state too low at a charge of +1 and 0. So the energy at a charge of +1 or 0 turns on that, and isn't settled. That leaves the list of stable charges and the levels (+1/0) and (0/−1) unsettled.", "By this method, the last hole at a charge of +1 is bound hardly more deeply, if at all, than one that traps itself in the perfect crystal, which gains 0.68 eV with its self-interaction avoided. So it may belong or pass to the host, and that charge may not be stable. Only the nearest neighbours are listed, so longer bonds may be left out.", "With two or more holes, this defect may have a lower structure than the search found, since the atoms around it can then bond or move in more ways than were tried. So the values that this is likeliest to change aren't given, and the others are for the structures that were found."]}, "run_times": {"this_property": ["Our DFT code, r²SCAN single point (16 atoms, 45 k-points): 6 s on 4 vCPUs (AMD EPYC).", "Our DFT code, HSE06 single point with band energies (16 atoms, 84 k-points, bands at 2 k-points): 1.9 min on 16 vCPUs (AMD EPYC).", "Our DFT code, r²SCAN single point with band energies (16 atoms, 100 k-points, bands at 4 k-points): 13 s on 4 vCPUs (AMD EPYC).", "Our DFT code, r²SCAN DFPT Γ-point phonons, permittivity and Born charges with their ground state (16 atoms, 120 k-points, further k-points of its own for the field's response): 1.8 min on 16 vCPUs (AMD EPYC).", "pydefect, finite-size charge corrections, 21 runs: 2 to 3 s each on 4 vCPUs (AMD EPYC), summing to 48 s.", "Our DFT code, r²SCAN relaxation of a supercell's atoms, to compare its spins, 2 runs (80 atoms, 1 k-point): 3.3 min (spin-polarised, 4 steps) and 3.5 min (2 steps) on 4 vCPUs (Intel Xeon).", "Its runs, timed or not, include those on the perfect crystal, and any on an element, but not those behind its hull of competing phases."]}}